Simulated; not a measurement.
{"formula": "NbTe3", "space_group": "Cmcm", "property": "band gap", "method": {"name": "HSE06, without phonons or spin–orbit coupling, but for the values that name the coupling", "program": "dft", "known_error": "In our tests HSE06 closed several narrow gaps, of up to 0.3 eV, and an optical one of 0.75 eV. A zero can also be false where the real crystal has a lower symmetry."}, "notes": ["The calculation keeps the crystal's symmetry, so it could miss a gap that needs orbitals or charges to order, or atoms to pair."], "caution": "The crystal's structure or ground state is in some doubt; see the notes after the results.", "structure": {"cell": {"a": 5.934, "b": 20.105, "c": 3.71}, "sites": [["Nb", "4c", 0, 0.1666, 0.25], ["Te", "4c", 0, 0.7258, 0.25], ["Te", "8g", 0.2411, 0.9147, 0.25]], "relaxed_in": "r²SCAN+rVV10", "starting_structure": "a calculated one from the Alexandria database"}, "values": {"band_gap_eV": 0.0, "band_gap_with_spin_orbit_eV": 0.0}, "ground_state": {"method": "r²SCAN+rVV10", "program": "dft", "energy_above_hull_meV_per_atom": 65, "band_gap_eV": 0.0, "band_gap_with_spin_orbit_eV": 0.0, "magnetic_order": "none"}, "notes_on_the_results": {"notes": ["When HSE06 is made self-consistent with spin–orbit coupling, there is still no gap.", "The remaining notes are on the crystal's structure and ground state.", "Another structure of this formula, one built by analogy with a form of NbSe₃, in space group P2_1/m, lies 50 meV per atom below the crystal."]}, "run_times": {"this_property": ["HSE06 single point with band energies (8 atoms, 72 k-points, bands at 9 k-points): 29 s on 16 vCPUs (AMD EPYC).", "HSE06 single point (8 atoms, 72 k-points): 11 s on 16 vCPUs (AMD EPYC).", "r²SCAN+SOC single point with band energies (8 atoms, 120 k-points, with a search for the band edges over many further k-points): 15 s on 16 vCPUs (AMD EPYC).", "HSE06+SOC single point with band energies (8 atoms, 72 k-points, bands at 2 k-points): 1.9 min on 32 vCPUs (Intel Xeon).", "r²SCAN single point, 2 runs (8 atoms): 7 s (40 k-points) and 19 s (440 k-points) on 4 vCPUs (AMD EPYC).", "r²SCAN single point with band energies (8 atoms, 192 k-points, bands at 182 k-points): 11 s on 16 vCPUs (AMD EPYC).", "Together these used 82 vCPU-minutes."]}}